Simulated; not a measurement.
{"formula": "Al4SiC4", "space_group": "P6_3mc", "property": "electric field gradients and quadrupole couplings", "method": {"name": "r²SCAN", "program": "dft", "known_error": "In our tests on 74 crystals, 83 quadrupole couplings of various elements lay typically 10% from the measured ones, and within 25% four times in five, though small ones can be far off."}, "notes": ["The gradients are for atoms at rest. Vzz is the tensor's principal value of largest size. A coupling is the size of eQVzz/h, for the isotope's tabulated quadrupole moment Q (Stone, IAEA, INDC(NDS)-0833, 2021). A site's number counts its element's sites in the structure's order.", "The remaining notes are on the crystal's structure and ground state.", "The gap in r²SCAN is typically 20 to 30% too narrow, by our tests."], "caution": "The crystal's structure or ground state is in some doubt; see the notes after the results.", "values": {"sites": {"Al1": {"Vzz_1e21_V_per_m2": 5.31, "asymmetry": 0.0, "Vzz_axis": "along c", "isotope": "27Al", "quadrupole_coupling_size_MHz": 18.8, "highest_NQR_line_MHz": 5.65}, "Al2": {"Vzz_1e21_V_per_m2": 5.91, "asymmetry": 0.0, "Vzz_axis": "along c", "isotope": "27Al", "quadrupole_coupling_size_MHz": 20.9, "highest_NQR_line_MHz": 6.28}, "Al3": {"Vzz_1e21_V_per_m2": -4.06, "asymmetry": 0.0, "Vzz_axis": "along c (towards a neighbouring C)", "isotope": "27Al", "quadrupole_coupling_size_MHz": 14.4, "highest_NQR_line_MHz": 4.32}, "Al4": {"Vzz_1e21_V_per_m2": -4.11, "asymmetry": 0.0, "Vzz_axis": "along c (towards a neighbouring C)", "isotope": "27Al", "quadrupole_coupling_size_MHz": 14.6, "highest_NQR_line_MHz": 4.37}, "Si": {"Vzz_1e21_V_per_m2": -1.34, "asymmetry": 0.0}, "C1": {"Vzz_1e21_V_per_m2": 1.67, "asymmetry": 0.0}, "C2": {"Vzz_1e21_V_per_m2": -0.5, "asymmetry": 0.0}, "C3": {"Vzz_1e21_V_per_m2": -1.13, "asymmetry": 0.0}, "C4": {"Vzz_1e21_V_per_m2": 1.43, "asymmetry": 0.0}}}, "structure": {"cell": {"a": 3.276, "c": 21.687}, "sites": [["Al", "2a", 0, 0, 0], ["Al", "2b", "1/3", "2/3", 0.0849], ["Al", "2b", "1/3", "2/3", 0.3035], ["Al", "2b", "1/3", "2/3", 0.8956], ["Si", "2a", 0, 0, 0.1858], ["C", "2a", 0, 0, 0.1], ["C", "2a", 0, 0, 0.3488], ["C", "2b", "1/3", "2/3", 0.2132], ["C", "2b", "1/3", "2/3", 0.9836]], "relaxed_in": "r²SCAN", "starting_structure": "a measured one from the Crystallography Open Database"}, "ground_state": {"method": "r²SCAN", "program": "dft", "energy_above_hull_meV_per_atom": 51, "magnetic_order": "none"}, "notes_on_the_results": {"notes": ["By Löwdin's projections, Al1's p orbital along the axis of Vzz holds 0.44 electrons, and the two across it 0.53 each on average; Al2's p orbital along the axis of Vzz holds 0.42 electrons, and the two across it 0.53 each on average; Al4's p orbital along the axis of Vzz holds 0.56 electrons, and the two across it 0.48 each on average. These counts move charge from anions to cations, so they compare only between sites with like neighbours, and to about 0.03 electron. So small an imbalance says little about the gradient.", "The remaining notes are on the crystal's structure and ground state.", "Learned potentials relaxed some other structures of this formula and put them higher, and DFT didn't calculate them, so one may still be lower."]}, "run_times": {"this_property": ["r²SCAN single point with electric field gradients (18 atoms, 242 k-points): 11 s on 4 vCPUs (AMD EPYC).", "r²SCAN single point (18 atoms, 242 k-points): 8 s on 4 vCPUs (AMD EPYC).", "Together these used 76 vCPU-seconds."]}}